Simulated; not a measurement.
{"formula": "Ta5V5Ge6", "space_group": "Amm2", "property": "relaxed structure and formation energy", "method": {"name": "r²SCAN", "program": "dft", "known_error": "On magnetic metals in our tests, it missed measured formation enthalpies by 0.08 eV per atom and volumes by 2% on average. Its competing phases and elements may have used any of our builds. Put on one zero, their energies agreed within 0.13 meV per atom in nine of ten, but about one magnetic run in fifty ended in another state."}, "notes": ["A learned potential took the relaxation's first steps, and DFT finished it. No distortion of lower symmetry was looked for, except any that an order of spins or orbitals brings, so the crystal may be unstable against one.", "The values with spin–orbit coupling rest on a further run, with no atom moved and the spins started along c. All the others leave it out.", "The hull is built from a list of measured and predicted phases of these elements, in the same method. Most of those were relaxed by a learned potential and then loosely by DFT, which in a few left the potential's cell as it was.", "In our tests the cohesive energies of 22 transition metals missed by 0.4 eV per atom on average, and a compound carries its elements' errors in proportion.", "The states at the Fermi level are averaged over about 0.1 eV.", "A label such as Ta1 counts that element's sites, in the structure's order.", "The formation energy is relative to bcc Ta, bcc V and diamond Ge.", "Our list of phases has no other structure of this formula, so none was compared.", "r²SCAN can give a metal moments that are too large, or that the real one lacks, and can choose the wrong order."], "structure": {"cell": {"a": 5.012, "b": 12.933, "c": 7.461}, "sites": [["Ta", "2a", 0, 0, 0], ["Ta", "4d", 0, 0.1125, 0.3358], ["Ta", "4e", 0.5, 0.127, 0.0926], ["V", "2b", 0.5, 0, 0.4765], ["V", "8f", 0.2538, 0.1683, 0.7257], ["Ge", "2a", 0, 0, 0.6309], ["Ge", "2b", 0.5, 0, 0.8186], ["Ge", "4d", 0, 0.2047, 0.0194], ["Ge", "4e", 0.5, 0.1917, 0.4222]], "relaxed_in": "r²SCAN", "before_relaxation": {"source": "a calculated one from the Alexandria database", "space_group": "Amm2", "cell": {"a": 5.036, "b": 12.926, "c": 7.542}, "sites": [["Ta", "2a", 0, 0, 0], ["Ta", "4d", 0, 0.1099, 0.3371], ["Ta", "4e", 0.5, 0.1263, 0.097], ["V", "2b", 0.5, 0, 0.4879], ["V", "8f", 0.254, 0.1681, 0.7282], ["Ge", "2a", 0, 0, 0.6341], ["Ge", "2b", 0.5, 0, 0.8237], ["Ge", "4d", 0, 0.2051, 0.022], ["Ge", "4e", 0.5, 0.1915, 0.4248]]}}, "values": {"formation_energy_eV_per_atom": -0.432, "energy_above_hull_meV_per_atom": 11, "cohesive_energy_eV_per_atom": 5.83, "band_gap_eV": 0.0, "states_at_fermi_level_per_eV_per_atom": 0.49, "unenhanced_sommerfeld_coefficient_mJ_per_K2_per_mol_of_atoms": 1.15, "density_g_per_cm3": 10.96, "volume_Å3_per_atom": 15.11, "magnetic_order": "antiferromagnetic", "kind_of_order_is_decided_in_this_method": true, "net_moment_μB_per_formula_unit": 0.0, "formation_energy_with_spin_orbit_eV_per_atom": -0.436, "band_gap_with_spin_orbit_eV": 0.0, "states_at_fermi_level_with_spin_orbit_per_eV_per_atom": 0.5, "dimensions_of_bonding": 3, "is_polar": true, "nearest_neighbours_Å": {"V–V": 2.47, "V–Ge": 2.51, "Ta–Ge": 2.6}, "neighbours": {"Ta1": "5 Ge (2 at 2.65, 1 at 2.75 and 2 at 2.85 Å), 6 Ta (2 at 2.90 and 4 at 3.07 Å) and 4 V at 3.25 Å", "Ta2": "5 Ge (2 at 2.64, 1 at 2.73 and 2 at 2.78 Å), 4 Ta (1 at 2.90, 1 at 2.91 and 2 at 3.10 Å) and 6 V (2 at 3.08, 2 at 3.21 and 2 at 3.26 Å)", "Ta3": "5 Ge at 2.60 to 2.75 Å, 5 V (2 at 3.05, 2 at 3.08 and 1 at 3.30 Å) and 5 Ta (2 at 3.07, 2 at 3.10 and 1 at 3.29 Å)", "V1": "5 Ge (2 at 2.51, 1 at 2.55 and 2 at 2.76 Å), 6 Ta (4 at 3.08 and 2 at 3.30 Å) and 4 V at 3.12 Å", "V2": "3 V (1 at 2.47, 1 at 2.54 and 1 at 3.12 Å), 6 Ge at 2.58 to 2.64 Å and 5 Ta at 3.05 to 3.26 Å", "Ge1": "6 V (4 at 2.62 and 2 at 2.76 Å), 3 Ta (2 at 2.64 and 1 at 2.75 Å) and 2 Ge at 2.87 Å", "Ge2 and Ge4": "5 V at 2.51 to 2.64 Å, 4 Ta at 2.60 to 2.85 Å and 2 Ge at 2.87 to 2.93 Å", "Ge3": "4 V (2 at 2.58 and 2 at 2.59 Å), 5 Ta at 2.64 to 2.75 Å and 2 Ge at 2.93 Å"}, "lowest_mixture_of_other_formulas": [{"formula": "TaVGe", "space_group": "Pnma", "share_of_atoms": 0.938, "formation_energy_eV_per_atom": -0.473, "structure_is_by_analogy": true}, {"formula": "Ge", "share_of_atoms": 0.062}], "energy_above_that_mixture_meV_per_atom": 11}, "run_times": {"relaxation_and_ground_state": ["The learned potential PET-OMat, first guess at the structure, which DFT may not use (16 atoms): 17 s on 4 vCPUs (Intel Xeon).", "r²SCAN single point, 2 runs (16 atoms): 24 s (144 k-points, light settings) and 37 s (45 k-points, spin-polarised) on 4 vCPUs (AMD EPYC).", "r²SCAN single point, 11 runs (spin-polarised): from 15 s (16 atoms, 192 k-points, light settings) to 1.9 min (32 atoms, 240 k-points) on 16 vCPUs, summing to 7.2 min.", "r²SCAN relaxation, 2 runs (spin-polarised, 7 steps): 59 s (16 atoms, 150 k-points) and 1.9 min (32 atoms, 90 k-points) on 16 vCPUs (AMD EPYC).", "r²SCAN single point with band energies (32 atoms, 240 k-points, bands at 106 k-points, spin-polarised): 3.1 min on 16 vCPUs (AMD EPYC).", "r²SCAN single point with density of states (32 atoms, 48 k-points, 384-point k-mesh for the density of states, spin-polarised): 78 s on 16 vCPUs (AMD EPYC).", "r²SCAN+SOC single point with density of states (32 atoms, 48 k-points, 384-point k-mesh for the density of states): 4.2 min on 16 vCPUs (AMD EPYC).", "Together these used 5.1 vCPU-hours."]}}